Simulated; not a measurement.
{"formula": "Y2RuIrIn", "space_group": "Imm2", "property": "phonon-limited electrical resistivity", "method": {"name": "Harmonic phonons and their coupling to the electrons by linear response in r²SCAN, without spin–orbit coupling, and then the Boltzmann equation, whose result our own script scales to the converged plasma energy", "program": "dft", "known_error": "In our tests it gave 0.35 to 1.6 times the measured resistivities of 37 compounds, and typically 0.85 times."}, "notes": ["The mesh of phonons stands for a supercell 12 Å wide. The electrons' smearing of 0.4 eV, with which the phonons were calculated, can hide a weak charge-density wave. For the sums over the Fermi surface, the phonons and their coupling were interpolated onto a much denser mesh.", "The resistivity that is given without an axis is the inverse of the conductivity's mean over directions, the mean free path is a mean too, and the plasma energy a root mean square.", "Spin–orbit coupling is left out, which may matter with Ir.", "In our tests on 20 superconductors, λ in r²SCAN was typically 1.5 times the value inferred from experiment."], "caution": "Some of these results are doubtful; see the notes after them.", "values": {"resistivity_300K_microohm_cm": 43, "resistivity_by_axis_300K_microohm_cm": {"a": 42, "b": 44, "c": 42}, "resistivity_rise_300K_percent_per_K": 0.35, "resistivity_77K_microohm_cm": 8.1, "resistivity_of_8nm_wire_along_best_of_three_axes_300K_microohm_cm": 61, "current_weighted_mean_free_path_300K_nm": 5.7, "drude_lifetime_300K_fs": 10, "electronic_thermal_conductivity_by_wiedemann_franz_300K_W_per_m_K": 17, "plasma_energy_eV": 3.3, "plasma_energy_by_axis_eV": {"a": 3.4, "b": 3.2, "c": 3.4}, "root_mean_square_fermi_speed_1e6_m_per_s": 0.42, "states_of_both_spins_at_fermi_level_per_eV_per_atom": 0.52, "electron_phonon_coupling_lambda": 0.45, "transport_electron_phonon_coupling": 0.42, "phonon_energy_below_which_half_of_the_transport_coupling_lies_meV": 13, "phonon_energy_below_which_half_of_the_resistivity_at_77K_lies_meV": 11}, "structure": {"cell": {"a": 4.382, "b": 8.371, "c": 5.868}, "sites": [["Y", "4d", 0, 0.291, 0], ["Ru", "2a", 0, 0, 0.2928], ["Ir", "2a", 0, 0, 0.711], ["In", "2b", 0, 0.5, 0.506]], "relaxed_in": "r²SCAN", "starting_structure": "a calculated one from the Open Quantum Materials Database"}, "ground_state": {"method": "r²SCAN", "program": "dft", "energy_above_hull_meV_per_atom": 9, "magnetic_order": "none"}, "notes_on_the_results": {"notes": ["In μΩ cm, the resistivity is 1207 times the transport coupling, λ_tr, over the square of the plasma energy in eV, times 0.98 for how fully 300 K excites the phonons, and times 0.96 for the rest: the current favours the states that scatter least, and the bands change within kT of the Fermi level. The rise with temperature and the value at 77 K are by Ziman's formula, which at 77 K lay 10 to 80% above the full Boltzmann equation in our tests.", "The wire is a square one along c, the best of three directions at right angles, whose walls scatter every electron diffusely. Wires in other directions may differ: in our two tests on cubic metals, they gave up to 7% more in NiAl, and about twice as much in ReO₃.", "The mean free path isn't scaled to the converged plasma energy, and its convergence with the mesh for the Fermi surface wasn't checked. With an eighth of the points on the mesh for the Fermi surface, the resistivity comes out within 1%, and the wire's differs by under 1%. The full mesh's density of states is within 3% of the converged one. The phonons' own mesh wasn't refined. At q = (0, 0.5, 0.5) and q = (0.5, 0.5, 0) in the reciprocal axes of the cell that is given, where a distortion would double the primitive cell, the phonons are merely interpolated, so an instability there could be missed."]}, "run_times": {"this_property": ["r²SCAN single point, 2 runs (5 atoms): 6 s (96 k-points) and 30 s (864 k-points) on 4 vCPUs (Intel Xeon).", "r²SCAN relaxation (5 atoms, 432 k-points, 3 steps): 27 s on 4 vCPUs (Intel Xeon).", "r²SCAN DFPT electron–phonon coupling with its ground state, Boltzmann resistivity and Eliashberg equations (5 atoms, 432 k-points, 16-point q-mesh, 8,192-point fine k- and q-mesh): 57 min on 60 vCPUs (Intel Xeon).", "Together these used 57 vCPU-hours."]}}